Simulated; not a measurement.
{"formula": "BaLaZnNbO6", "space_group": "P1", "property": "relaxed structure and formation energy", "method": {"name": "r²SCAN", "program": "dft", "known_error": "On oxides and halides in our tests, it missed measured formation enthalpies by 0.07 eV per atom and volumes by 1% on average. Its competing phases and elements may have used any of our builds. Put on one zero, their energies agreed within 0.13 meV per atom in nine of ten, but about one magnetic run in fifty ended in another state."}, "notes": ["A learned potential took the relaxation's first steps, and DFT finished it. No distortion of lower symmetry was looked for, except any that an order of spins or orbitals brings, so the crystal may be unstable against one.", "The hull is built from a list of measured and predicted phases of these elements, in the same method. Most of those were relaxed by a learned potential and then loosely by DFT, which in a few left the potential's cell as it was.", "In our tests the cohesive energies of 22 transition metals missed by 0.4 eV per atom on average, and a compound carries its elements' errors in proportion.", "A label such as O1 counts that element's sites, in the structure's order.", "Our list of phases has no other structure of this formula, so none was compared.", "In a wide-gap oxide of Ti, V, Nb, Ta, Mo or W, the gap in r²SCAN is typically 0 to 15% below the measured edge of absorption, by our tests."], "structure": {"cell": {"a": 5.718, "b": 5.698, "c": 5.699, "alpha": 90.37, "beta": 119.58, "gamma": 119.59}, "sites": [["Ba", "1a", 0, 0, 0], ["La", "1a", 0.0017, 0.5115, 0.4882], ["Zn", "1a", 0.501, 0.252, 0.7488], ["Nb", "1a", 0.5011, 0.7489, 0.2511], ["O", "1a", 0.0156, 0.5226, 0.0445], ["O", "1a", 0.464, 0.537, 0.5268], ["O", "1a", 0.4663, 0.9262, 0.951], ["O", "1a", 0.5001, 0.4632, 0.0548], ["O", "1a", 0.5777, 0.079, 0.4828], ["O", "1a", 0.9879, 0.955, 0.4862]], "relaxed_in": "r²SCAN", "before_relaxation": {"source": "a calculated one from the Alexandria database", "space_group": "P1", "cell": {"a": 5.782, "b": 5.785, "c": 5.792, "alpha": 90.43, "beta": 119.62, "gamma": 119.68}, "sites": [["Ba", "1a", 0, 0, 0], ["La", "1a", 0.0018, 0.5159, 0.4836], ["Zn", "1a", 0.502, 0.2546, 0.748], ["Nb", "1a", 0.5027, 0.7496, 0.2518], ["O", "1a", 0.0147, 0.5249, 0.0531], ["O", "1a", 0.4603, 0.5388, 0.5301], ["O", "1a", 0.4631, 0.9195, 0.949], ["O", "1a", 0.5001, 0.4599, 0.0607], ["O", "1a", 0.5927, 0.0884, 0.4864], ["O", "1a", 0.9925, 0.9482, 0.4873]]}}, "values": {"formation_energy_eV_per_atom": -2.996, "energy_above_hull_meV_per_atom": 42, "cohesive_energy_eV_per_atom": 6.09, "band_gap_eV": 3.64, "gap_is_direct": false, "least_direct_gap_eV": 3.68, "density_g_per_cm3": 6.65, "volume_Å3_per_atom": 13.25, "magnetic_order": "none", "dimensions_of_bonding": 3, "is_polar": true, "nearest_neighbours_Å": {"Nb–O": 1.97, "Zn–O": 2.09, "La–O": 2.44, "Ba–O": 2.63}, "neighbours": {"Ba": "12 O at 2.63 to 3.14 Å [distorted BaO₁₂ cuboctahedron]", "La": "12 O (6 at 2.44 to 2.57 and 6 at 3.13 to 3.30 Å) [distorted LaO₁₂ cuboctahedron]", "Zn": "6 O at 2.09 to 2.17 Å [ZnO₆ octahedron, angles 82 to 96°]", "Nb": "6 O at 1.97 to 2.02 Å [NbO₆ octahedron, angles 82 to 97°]", "O1 and O6": "1 Nb at 1.99 to 2.00 Å, 1 Zn at 2.11 Å (Nb–O–Zn 167°), 2 La (1 at 2.57 and 1 at 3.13 Å) and 2 Ba at 2.77 to 2.94 Å", "O2": "1 Nb at 2.02 Å, 1 Zn at 2.09 Å (Nb–O–Zn 156°), 1 La at 2.47 Å and 2 Ba at 2.72 and 3.07 Å", "O3 and O5": "1 Nb at 1.97 to 2.01 Å, 1 Zn at 2.13 to 2.17 Å (Nb–O–Zn 152 to 159°), 1 La at 2.44 to 2.53 Å and 2 Ba at 2.73 to 3.03 Å", "O4": "1 Nb at 1.97 Å, 1 Zn at 2.12 Å (Nb–O–Zn 159°), 2 La at 2.57 and 3.21 Å and 2 Ba at 2.63 and 3.14 Å"}, "shortest_distances_of_other_pairs_Å": {"La–Nb": 3.44, "La–Zn": 3.46, "Ba–Zn": 3.5, "Ba–Nb": 3.5, "Ba–La": 3.95}, "lowest_mixture_of_other_formulas": [{"formula": "Ba3ZnNb2O9", "space_group": "P-3m1", "share_of_atoms": 0.5, "formation_energy_eV_per_atom": -3.015, "structure_is_from": "the Materials Project"}, {"formula": "La3NbO7", "space_group": "Pnma", "share_of_atoms": 0.367, "formation_energy_eV_per_atom": -3.578, "structure_is_from": "the Materials Project"}, {"formula": "ZnO", "space_group": "P6_3mc", "share_of_atoms": 0.133, "formation_energy_eV_per_atom": -1.636, "structure_is_from": "the Materials Project"}], "energy_above_that_mixture_meV_per_atom": 42}, "notes_on_the_results": {"notes": ["Through its 12 O, Ba shares faces with 6 La, 4 Zn and 4 Nb, and corners with 12 Ba. Through its 12 O, La shares faces with 6 Ba, 4 Zn and 4 Nb, and corners with 12 La. Through its 6 O, Zn shares faces with 4 Ba and 4 La, and corners with 6 Nb. Through its 6 O, Nb shares faces with 4 Ba and 4 La, and corners with 6 Zn.", "The formation energy is relative to bcc Ba, double hcp La, hcp Zn, bcc Nb and O₂ molecules.", "No moments survive from a start with parallel spins.", "The band gap is indirect, from the zone-boundary point k = (0.5, 0, −0.5) to a point near k = (−0.49, 0.35, 0.5). The least direct gap lies at the zone-boundary point k = (0.5, 0, −0.5). Here k is in the reciprocal axes of the conventional cell."]}, "run_times": {"relaxation_and_ground_state": ["The learned potential PET-MAD, first guess at the structure, which DFT may not use (10 atoms): 10 s on 4 vCPUs (AMD EPYC).", "r²SCAN single point (10 atoms, 4×4×4 k-mesh, spin-polarised): 27 s on 4 vCPUs (AMD EPYC).", "r²SCAN single point (10 atoms, 7×7×7 k-mesh): 13 s on 16 vCPUs (AMD EPYC).", "r²SCAN relaxation (10 atoms, 4×4×4 k-mesh, 6 steps): 9 s on 16 vCPUs (AMD EPYC).", "r²SCAN single point with band energies (10 atoms, 4×4×4 k-mesh, bands at 247 k-points): 16 s on 16 vCPUs (AMD EPYC).", "r²SCAN single point with band energies, 2 runs (10 atoms, 4×4×4 k-mesh): 13 s (bands at 15 k-points) and 21 s (bands at 60 k-points) on 4 vCPUs (AMD EPYC).", "Together these used 15 vCPU-minutes."]}}